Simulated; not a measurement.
{"step": "Mo(OH)Cl4* + H* → MoCl4* + H2O*", "face": "Mo(111)", "about": "Part of a network of reactions for the thermal atomic layer deposition of Mo on itself. The slab was cut from the crystal at rev-vdW-DF2's lattice (a = 3.149 Å), and is 9.7 Å thick, with its lowest 50% of atoms held. In rev-vdW-DF2 its surface energy is 8% above that of the lowest face that was tried, (110). In rev-vdW-DF2's tests of this slab with Cl, CO and an adatom, a finer k-mesh than the energies' moved an energy of adsorption by up to 0.03 eV (1.5%), a wider cell (where the site was the same) by 0.010 eV (0.6%), and more held layers by 0.06 eV (3.7%), where the percentages are of those energies' mean size.", "method": "Plane-wave PAW DFT in our DFT code. rev-vdW-DF2 made the structures and vibrations, from starts that learned potentials proposed, and r²SCAN+rVV10, optB88-vdW and RPBE are single points on those structures. optB88-vdW is close kin to rev-vdW-DF2, so their agreement shows little, and RPBE has no dispersion, so it binds large fragments too weakly. A star marks what is adsorbed. Each fragment is alone in its cell on a clean face, where a film that grows is crowded and rough. Energies are electronic, with no zero-point energy unless they say so. The slab is Mo84, with its lowest 42 atoms held, in a cell of 1.20 nm² by 27.5 Å, with a dipole correction. Its k-mesh is 2×2 shifted for structures and 3×3 shifted for energies, which are extrapolated from a Gaussian smearing of 0.2 eV. Each energy had a search for lower electronic states. rev-vdW-DF2's also tested for a magnet, and the other methods have spin only where it found one. Reactants and products are each at their lowest found, and apart, from runs that aren't among those timed here. For a metal complex that any cycle doses, a whole silane, H2, O2, O3 and N2O, that is only among the forms in which it lands from the gas.", "search": "The learned potential PET-MAD began 36 scans and 80 guesses with the bonds half made, and refined the lowest.", "known_errors": ["Against 9 binding energies of H, O and small molecules on Ru, Rh and Ir, derived from measurements, the mean absolute error was 0.33 eV (29% of the mean size) in rev-vdW-DF2, 0.49 (43%) in r²SCAN+rVV10, 0.33 (29%) in optB88-vdW and 0.29 (25%) in RPBE. In rev-vdW-DF2, all of them were too strong. RPBE's error is mostly that of NH₃ and two alkanes, which it binds too weakly or not at all. In rev-vdW-DF2, 7 differences between them of over 0.2 eV (0.61 on average) were 25% off, and 100% had the right sign. So rev-vdW-DF2 missed our pass mark (0.2 eV and 25%, with differences under 50% off and 85% right in sign). Trends between faces are barely tested. No measured case had a halogen, a precursor or a large ligand, or was on Mo or a compound.", "In all 26 whole reactions that were checked against tabulated enthalpies (of metal halides, carbonyls and RuO₄), all four methods put the way from the gaseous precursor to the film too far uphill, by a mean 1.6 to 1.9 eV a molecule (47% to 57% of the mean size). Their spread doesn't show this error, and how it's shared among the steps is unknown.", "A random 162 steps were searched again on PET-MAD alone, about three times as hard and from another seed. In rev-vdW-DF2 its top was over 0.1 eV lower (about 14% of a typical barrier) in 24, and that much higher in 11. Only 10 of the lower ones were converged saddles that lead to the products, and those were at most 0.5 eV lower.", "As a test of the program alone, VASP made r²SCAN+rVV10 single points on the same structures for 1099 steps of smaller fragments without spin. Its barriers differed from our DFT code's by a mean 0.004 eV (0.6% of their mean size), and by at most 0.03."], "outcome": "Its barrier is unknown, which doesn't show that the step is slow. The search with the potential found no path from these reactants to these products.", "reaction_energy_eV": {"rev-vdW-DF2": 1.21, "r²SCAN+rVV10": 1.43, "optB88-vdW": 1.11, "RPBE": 0.87, "range": "0.56 eV, 48% of their mean size (0.32 eV without RPBE)", "signs": "agree"}, "run_times": ["a search for a fragment's poses with the learned potential PET-MAD (91 atoms): 1,163 s on 16 vCPUs (Intel Xeon).", "a search for a step's saddles with the learned potential PET-MAD (92 atoms): 2,810 s on 16 vCPUs (Intel Xeon)."]}